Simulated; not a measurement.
{"formula": "BaSiF6", "space_group": "R-3m", "property": "effective masses", "method": {"name": "r²SCAN without spin–orbit coupling or phonons, as the bare bands' conductivity masses, averaged over each edge's carriers at 300 K", "program": "The DFT code and BoltzTraP2 26.3.1", "known_error": "We have no test on bands as narrow as its holes', whose masses depend strongly on the functional, and whose real carriers often hop as small polarons, while in our tests the electrons' masses of 12 semiconductors were 8% off HSE06's."}, "notes": ["A carrier's mass is the harmonic mean over directions.", "The distance to the next band is the least at one k-point, among the states within 0.1 eV of the edge.", "Coordinates of k are in the reciprocal axes of the conventional cell.", "The remaining notes are on the crystal's structure and ground state.", "A crystal with this formula and space group has been made, but this one began from another, predicted structure, and needn't have the same arrangement of atoms.", "The gap of a halide in r²SCAN is typically 25 to 35% too narrow, by our tests."], "values": {"electron_mass_mₑ": 0.71, "electron_masses_by_direction_mₑ": {"in the ab plane": 0.79, "along c": 0.6}, "electron_density_of_states_mass_mₑ": 0.69, "effective_density_of_conduction_states_at_300_K_per_cm3": 1.4e+19, "conduction_bottom_at": "Γ", "distance_to_the_next_conduction_band_eV": 0.92, "hole_mass_mₑ": 4.4, "hole_masses_by_direction_mₑ": {"in the ab plane": 5.4, "along c": 3.3}, "hole_density_of_states_mass_mₑ": 8.4, "effective_density_of_valence_states_at_300_K_per_cm3": 6.1e+20, "valence_top_at": "zone-boundary point k = (0, 0, 1.5)", "distance_to_the_next_valence_band_eV": 0.0}, "structure": {"cell": {"a": 5.127, "c": 14.039}, "sites": [["Ba", "3a", 0, 0, 0], ["Si", "3b", 0, 0, 0.5], ["F", "18h", 0.1548, 0.8452, 0.4301]], "relaxed_in": "r²SCAN", "starting_structure": "a calculated one from the Alexandria database"}, "ground_state": {"method": "r²SCAN", "program": "dft", "energy_above_hull_meV_per_atom": 40, "magnetic_order": "none"}, "notes_on_the_results": {"notes": ["Two bands meet at the valence top, to within 5 meV.", "The remaining notes are on the crystal's structure and ground state.", "The crystal lies 40 meV per atom above another structure of this formula, a measured one (COD 1530106) in space group R-3m too but with its atoms arranged differently."]}, "run_times": {"this_property": ["r²SCAN single point with band energies, 2 runs (8 atoms, 108 k-points): 6 s (bands at 116 k-points) and 11 s (bands at 55 k-points) on 4 vCPUs (AMD EPYC).", "r²SCAN single point with band energies, 3 runs (8 atoms, 108 k-points): from 6 s (bands at 289 k-points) to 9 s (bands at 320 k-points) on 16 vCPUs (AMD EPYC), summing to 21 s.", "BoltzTraP2, band interpolation and Boltzmann transport (8 atoms, 4 bands, 420 irreducible k-points): 8 s on 4 vCPUs (AMD EPYC).", "Together these used 7.3 vCPU-minutes."]}}